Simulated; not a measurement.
{"material": "amorphous SiO₂/largely crystalline HfO₂ with an oxide layer of 75% V and 25% Ta", "family": "dipole layers between amorphous silica and largely crystalline hafnia", "design": {"dopant": "Ta", "codopant": "V", "share": 75}, "added_cations_1e14_per_cm2": {"Ta": 1.81, "V": 5.44}, "method": "Learned potentials made this structure. NEP89 quenched the two films, and PET-MAD relaxed them, and then, with every mass set to 25 u, melted the middle of the stack at 5000 K, held it at 3200 K for 4.5 ps, cooled it to 1400 K in 9 ps and then to 100 K, and relaxed it. r²SCAN at 500 eV (PAW, Γ point, dipole correction) then relaxed it for up to 12 steps, towards 0.12 eV/Å. Atoms tagged 0 stayed where the potentials put them, and those tagged 2 moved as one body. The undoped stacks' and crystalline oxides' values were calculated beforehand in the DFT code, with the same PAW files. A threshold shift is the vacuum step of a blank, which is the same stack with a layer of HfO₂, less this stack's.", "check_against_measurements": "This method missed its check: for six elements, differences between mean shifts were 0.32 V off, where 0.25 was allowed and predicting no change gives 0.44. That supports a large change's direction, and not its size. The other quantities are unchecked. No measured shift was compared for V.", "limits": "There is no silicon channel, gate metal or fixed charge, and the layer was put at the interface by hand. The potentials have no explicit long-range electrostatics. PET-MAD's energies favour large dipoles more than r²SCAN's do, so it probably exaggerates differences between layers. The slab's free faces can set its gap. The melt's height is fixed by an assumed volume for each oxide, which the added thickness mostly repeats.", "note": "This is one small glass. Its step scatters from glass to glass by 0.6 to 1.2 V, depending on the layer, so only the mean of many is a prediction. A state's shares are as the DFT code divides it among the atoms, and another division would give other shares.", "zero_of_the_shifts": "The blank only adds HfO₂ to HfO₂, which should shift nothing, yet its vacuum step lies 0.26 ± 0.05 V from that of the stack with no layer, for an unknown cause. So the zero of these shifts is unsure by about that much, and those from the blank were mostly more negative than the measured ones.", "threshold_shift_of_all_cells_V": {"mean": -0.383, "standard_error": 0.068, "cells": 124, "mean_from_the_stack_with_no_layer": -0.123}, "r2SCAN": {"vacuum_step_hafnia_less_silica_eV": -1.265, "slab_gap_eV": 2.04, "highest_filled_state_shares": {"Si": 0.0, "O": 0.95, "Hf": 0.05, "Ta": 0.0, "V": 0.0}, "lowest_empty_state_shares": {"Si": 0.02, "O": 0.27, "Hf": 0.0, "Ta": 0.0, "V": 0.71}, "threshold_shift_V": -0.14, "largest_force_left_eV_per_angstrom": 0.108, "dopants": {"Ta": {"effective_coordination_number": 5.58, "oxygen_bond_angstrom": 1.976, "share_of_its_oxygens_on_Si": 0.0, "share_of_its_oxygens_on_Hf": 0.83}, "V": {"effective_coordination_number": 4.03, "oxygen_bond_angstrom": 1.727, "share_of_its_oxygens_on_Si": 0.3, "share_of_its_oxygens_on_Hf": 0.52}}, "Si_O_Si_bridges": 43, "oxygens_on_one_Si": 10, "O_O_bonds": 0}, "structure_from_the_learned_potentials": {"cell_angstrom": [10.5, 10.5, 30.0], "elements": "Si O Si O O Si Si O Si O O O O Si O Si O O O O Si O Si O O Si Si Si O O O O Si O O Si O O O Si O O O Si O Si O O O O O O O Si Si O O O O O O O Si Si Si O Si O O Si O O O Hf O O O Hf Hf O Hf O O O O O O O O O O Hf O O O Hf O O O Hf O O O O O Hf O O O Hf O Hf O Hf Hf O Hf O O O O O Hf Hf O Hf Hf O O O Hf O Hf Hf O O Hf O O O Hf O Hf Hf O O O Ta O V O O O O O O O O O O O Ta V V V V O O V O O O", "tags": "0000110001101111111110100001111010101101010011010100110011100000000011001221112122121221222111111121221122212212212212111222111122122112212221111111111111111111111111111111", "positions_angstrom": [[4.75, 7.036, 8.763], [2.42, 5.132, 6.017], [0.911, 1.338, 6.282], [9.968, 1.146, 5.513], [9.407, 0.522, 20.648], [7.368, 5.676, 9.465], [4.015, 5.354, 6.395], [6.361, 6.863, 8.973], [9.177, 10.267, 5.946], [10.308, 8.42, 9.962], [4.312, 2.035, 11.291], [8.077, 5.046, 8.116], [0.058, 2.372, 12.374], [3.387, 1.163, 10.303], [6.467, 4.506, 10.169], [8.564, 8.646, 13.669], [0.72, 6.149, 8.996], [9.522, 9.144, 14.836], [4.211, 0.993, 8.937], [2.306, 8.183, 9.771], [1.269, 4.697, 9.423], [4.184, 5.686, 8.004], [3.53, 5.788, 11.235], [8.884, 2.545, 8.228], [4.571, 6.675, 5.607], [6.017, 2.934, 6.37], [1.333, 4.062, 6.611], [5.825, 1.556, 11.637], [8.439, 7.031, 13.493], [5.167, 8.015, 15.042], [0.18, 6.911, 12.264], [9.097, 10.41, 7.586], [9.935, 3.487, 13.418], [2.568, 8.235, 5.626], [1.887, 1.688, 10.464], [8.727, 3.839, 7.254], [9.174, 9.143, 12.228], [6.553, 1.109, 10.203], [7.56, 3.459, 6.165], [8.26, 5.904, 12.328], [10.188, 4.301, 6.617], [6.49, 2.894, 12.234], [1.618, 2.688, 5.776], [0.97, 7.788, 8.979], [0.55, 4.47, 14.052], [10.426, 8.353, 11.577], [4.386, 8.223, 7.703], [6.707, 5.524, 12.61], [6.209, 0.022, 7.622], [9.884, 1.111, 10.085], [0.701, 8.116, 7.444], [10.209, 9.089, 5.425], [0.2, 3.703, 10.137], [0.379, 2.218, 10.799], [6.171, 10.5, 5.992], [0.667, 1.459, 7.882], [8.321, 6.249, 10.696], [4.466, 4.696, 11.922], [2.483, 4.892, 10.443], [5.818, 1.536, 5.53], [7.659, 10.104, 5.416], [1.819, 3.884, 8.132], [4.148, 8.184, 6.08], [5.887, 1.155, 8.731], [1.2, 8.951, 6.14], [4.926, 4.071, 5.977], [9.696, 1.158, 8.472], [5.078, 9.391, 5.49], [9.017, 4.5, 12.555], [6.029, 4.372, 11.736], [1.77, 10.483, 6.152], [5.759, 2.565, 7.94], [1.629, 7.842, 20.877], [4.397, 2.492, 24.16], [0.396, 9.495, 22.572], [9.548, 7.862, 20.291], [1.172, 7.513, 15.266], [5.837, 9.513, 20.273], [7.063, 7.742, 23.057], [7.023, 5.884, 18.985], [4.399, 5.99, 24.159], [3.254, 0.742, 24.582], [1.547, 0.73, 20.985], [5.696, 7.74, 24.529], [4.357, 4.196, 20.766], [0.399, 5.994, 22.571], [5.647, 9.494, 22.573], [4.067, 2.916, 15.865], [0.444, 4.241, 24.526], [8.173, 2.492, 22.768], [8.175, 5.992, 22.766], [2.916, 4.261, 19.261], [4.105, 6.155, 19.274], [6.897, 4.187, 20.889], [7.703, 9.353, 19.315], [5.653, 5.858, 20.476], [1.549, 2.686, 18.63], [1.674, 5.98, 19.135], [8.503, 4.242, 24.579], [0.166, 6.07, 20.419], [5.644, 2.493, 22.573], [3.255, 7.743, 24.581], [9.239, 8.186, 17.368], [9.443, 5.942, 18.747], [0.394, 2.491, 22.569], [9.648, 2.491, 24.156], [3.252, 4.242, 24.584], [0.92, 0.441, 16.212], [5.694, 4.241, 24.529], [9.651, 9.491, 24.16], [3.993, 8.866, 19.923], [9.648, 5.991, 24.157], [0.447, 0.743, 24.528], [4.958, 1.497, 17.165], [1.812, 4.242, 23.056], [2.925, 9.493, 22.769], [0.29, 8.916, 16.316], [5.647, 5.991, 22.572], [3.133, 0.599, 17.63], [3.71, 7.856, 17.319], [6.559, 2.262, 16.045], [8.505, 0.744, 24.584], [4.399, 9.492, 24.158], [7.062, 0.742, 23.058], [7.09, 9.246, 13.982], [0.33, 9.593, 20.445], [8.351, 4.215, 19.127], [4.328, 2.737, 18.727], [2.922, 2.493, 22.771], [2.926, 5.991, 22.769], [5.582, 2.625, 20.378], [5.695, 0.744, 24.531], [1.811, 0.741, 23.054], [1.405, 6.229, 13.817], [6.555, 7.684, 20.871], [8.174, 9.492, 22.775], [1.814, 7.742, 23.055], [6.608, 0.824, 20.92], [8.505, 7.739, 24.583], [0.446, 7.743, 24.528], [7.061, 4.242, 23.055], [1.653, 4.066, 20.884], [8.073, 0.893, 19.063], [0.349, 2.386, 20.446], [5.81, 0.318, 18.567], [8.604, 1.022, 17.069], [4.322, 6.935, 10.352], [8.212, 7.542, 18.737], [6.512, 7.86, 17.507], [1.531, 1.094, 17.68], [9.399, 2.452, 19.097], [0.507, 0.264, 18.723], [5.206, 5.6, 16.383], [3.499, 10.132, 10.868], [2.761, 4.747, 17.215], [3.948, 8.97, 12.988], [1.356, 9.149, 12.067], [1.321, 8.541, 18.266], [5.727, 0.37, 12.707], [2.782, 6.771, 12.286], [8.537, 3.797, 17.034], [2.78, 7.672, 19.053], [5.189, 7.35, 16.577], [2.929, 8.696, 11.581], [5.394, 9.672, 14.012], [3.784, 4.584, 15.924], [9.657, 4.312, 20.688], [3.086, 5.288, 14.551], [8.237, 2.426, 16.119], [9.098, 2.655, 14.554], [5.003, 0.109, 15.309], [6.934, 2.64, 18.906]]}, "structure_after_r2SCAN": {"cell_angstrom": [10.5, 10.5, 30.0], "elements": "Si O Si O O Si Si O Si O O O O Si O Si O O O O Si O Si O O Si Si Si O O O O Si O O Si O O O Si O O O Si O Si O O O O O O O Si Si O O O O O O O Si Si Si O Si O O Si O O O Hf O O O Hf Hf O Hf O O O O O O O O O O Hf O O O Hf O O O Hf O O O O O Hf O O O Hf O Hf O Hf Hf O Hf O O O O O Hf Hf O Hf Hf O O O Hf O Hf Hf O O Hf O O O Hf O Hf Hf O O O Ta O V O O O O O O O O O O O Ta V V V V O O V O O O", "tags": "0000110001101111111110100001111010101101010011010100110011100000000011001221112122121221222111111121221122212212212212111222111122122112212221111111111111111111111111111111", "positions_angstrom": [[4.75, 7.036, 8.763], [2.42, 5.132, 6.017], [0.911, 1.338, 6.282], [9.968, 1.146, 5.513], [9.697, 0.177, 20.177], [7.373, 5.673, 9.457], [4.015, 5.354, 6.395], [6.361, 6.863, 8.973], [9.177, 10.267, 5.946], [10.322, 8.414, 9.94], [4.338, 2.001, 11.308], [8.077, 5.046, 8.116], [0.226, 2.383, 12.319], [3.399, 1.175, 10.301], [6.506, 4.48, 10.159], [8.623, 8.576, 13.618], [0.765, 6.155, 9.017], [9.687, 9.093, 14.672], [4.233, 0.957, 8.952], [2.336, 8.193, 9.711], [1.292, 4.693, 9.423], [4.184, 5.686, 8.004], [3.552, 5.74, 11.23], [8.884, 2.545, 8.228], [4.571, 6.675, 5.607], [6.017, 2.934, 6.37], [1.333, 4.062, 6.611], [5.854, 1.504, 11.627], [8.482, 6.959, 13.489], [5.363, 7.66, 14.618], [0.127, 6.783, 12.175], [9.097, 10.41, 7.586], [9.929, 3.414, 13.306], [2.568, 8.235, 5.626], [1.922, 1.752, 10.356], [8.727, 3.839, 7.254], [9.155, 9.048, 12.145], [6.584, 1.116, 10.181], [7.56, 3.459, 6.165], [8.328, 5.861, 12.284], [10.188, 4.301, 6.617], [6.506, 2.844, 12.241], [1.618, 2.688, 5.776], [0.97, 7.788, 8.979], [0.38, 4.418, 14.123], [10.426, 8.262, 11.548], [4.386, 8.223, 7.703], [6.779, 5.469, 12.598], [6.209, 0.022, 7.622], [9.907, 1.115, 10.08], [0.701, 8.116, 7.444], [10.209, 9.089, 5.425], [0.188, 3.721, 10.1], [0.422, 2.233, 10.736], [6.171, 10.5, 5.992], [0.667, 1.459, 7.882], [8.328, 6.264, 10.666], [4.53, 4.683, 11.894], [2.531, 4.824, 10.423], [5.818, 1.536, 5.53], [7.659, 10.104, 5.416], [1.819, 3.884, 8.132], [4.148, 8.184, 6.08], [5.887, 1.155, 8.731], [1.2, 8.951, 6.14], [4.926, 4.071, 5.977], [9.696, 1.158, 8.472], [5.078, 9.391, 5.49], [9.05, 4.422, 12.401], [6.087, 4.327, 11.728], [1.77, 10.483, 6.152], [5.759, 2.565, 7.94], [1.876, 7.464, 20.458], [4.661, 2.116, 23.701], [0.661, 9.12, 22.113], [9.773, 7.536, 19.857], [1.337, 7.404, 15.132], [6.084, 9.15, 19.856], [7.327, 7.366, 22.598], [7.206, 5.492, 18.525], [4.664, 5.615, 23.7], [3.518, 0.367, 24.123], [1.802, 0.363, 20.455], [5.96, 7.365, 24.071], [4.612, 3.823, 20.352], [0.663, 5.618, 22.112], [5.912, 9.119, 22.114], [4.04, 2.5, 15.48], [0.708, 3.866, 24.068], [8.437, 2.116, 22.309], [8.44, 5.617, 22.308], [3.146, 3.907, 18.874], [4.323, 5.742, 18.84], [7.133, 3.816, 20.447], [7.889, 9.022, 18.83], [5.887, 5.477, 20.032], [1.716, 2.352, 18.221], [1.884, 5.628, 18.724], [8.768, 3.867, 24.12], [0.374, 5.745, 19.989], [5.909, 2.118, 22.114], [3.519, 7.367, 24.122], [9.444, 7.846, 17.01], [9.633, 5.592, 18.348], [0.658, 2.115, 22.11], [9.913, 2.115, 23.697], [3.517, 3.867, 24.125], [1.19, 0.377, 15.688], [5.959, 3.866, 24.07], [9.916, 9.116, 23.701], [4.28, 8.395, 19.551], [9.912, 5.615, 23.698], [0.711, 0.368, 24.07], [5.024, 1.104, 16.791], [2.076, 3.867, 22.597], [3.189, 9.118, 22.31], [0.445, 8.839, 16.126], [5.912, 5.616, 22.113], [3.208, 0.182, 17.352], [3.918, 7.467, 16.9], [6.56, 1.915, 15.69], [8.77, 0.368, 24.125], [4.663, 9.117, 23.699], [7.326, 0.367, 22.599], [7.195, 9.227, 13.99], [0.616, 9.236, 19.93], [8.554, 3.86, 18.726], [4.489, 2.376, 18.328], [3.186, 2.118, 22.312], [3.19, 5.616, 22.311], [5.796, 2.218, 19.937], [5.959, 0.368, 24.072], [2.076, 0.366, 22.596], [1.382, 6.078, 13.733], [6.869, 7.298, 20.382], [8.438, 9.117, 22.317], [2.078, 7.367, 22.596], [6.906, 0.456, 20.484], [8.769, 7.364, 24.124], [0.71, 7.368, 24.069], [7.325, 3.867, 22.596], [1.902, 3.692, 20.466], [8.321, 0.548, 18.642], [0.546, 2.052, 20.019], [5.899, -0.004, 18.233], [8.72, 0.711, 16.62], [4.294, 6.938, 10.347], [8.392, 7.176, 18.337], [6.716, 7.429, 17.034], [1.67, 0.822, 17.237], [9.623, 2.121, 18.636], [0.498, -0.175, 18.039], [5.321, 5.185, 15.86], [3.39, 10.156, 10.889], [2.926, 4.413, 16.843], [4.103, 8.769, 12.762], [1.366, 9.005, 12.046], [1.544, 8.241, 18.014], [5.792, 0.239, 12.596], [2.73, 6.696, 12.235], [8.586, 3.508, 16.633], [3.029, 7.281, 18.651], [5.375, 6.928, 16.122], [2.93, 8.626, 11.454], [5.459, 9.424, 13.8], [3.847, 4.185, 15.499], [9.903, 3.952, 20.262], [3.008, 4.916, 14.216], [8.239, 2.128, 15.76], [9.019, 2.404, 14.204], [4.878, -0.273, 15.108], [7.151, 2.265, 18.502]]}, "run_times": ["melt and quench of 2 cells with the learned potential PET-MAD, 64 runs (172 atoms): 4,335 to 5,712 s each on 4 vCPUs (AMD EPYC).", "r²SCAN relaxation, 128 runs (172 atoms): 114 to 1,247 s each on 16 vCPUs (AMD EPYC, Intel Xeon).", "HSE06 single point, 4 runs (172 atoms): 740 to 2,369 s each on 16 vCPUs (AMD EPYC, Intel Xeon)."]}